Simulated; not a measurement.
{"formula": "Ce5Mn2B6", "space_group": "R-3m", "property": "orbital make-up of the electronic states", "method": {"name": "r²SCAN, with Löwdin's projections of the states", "program": "our DFT code", "known_error": "In our tests on 61 crystals, our DFT code and VASP agreed within 0.05 eV on a centre and 1 point on a share nine times in ten, but another choice of orbitals often changes a share by 10 to 60% of itself, and typically moves a centre by 0.1 eV, or by 0.3 for an early metal's d and 0.7 for a metal's p."}, "notes": ["Our DFT code projects the states on free atoms' orbitals, made orthogonal by Löwdin's method, and our own script averages over energy, so counts and shares are approximate.", "A shell's centre is the mean energy of the middle 80% of its filled states, over all its element's atoms, and its marks are the means around their 10% and 90% points. Its count includes its share of the bonds, so a formally empty shell has one too.", "Energies are from the Fermi level, and states are counted down to −12 eV, or −17 for Ce 5d and B 2p. A shell may have gaps between its marks, so its centre is a mean and needn't be a level. Weight in a distant band can pull a mark far out, and the centre too.", "Densities of states are of both spins, and are converged to about 5%, except beside narrow peaks and in dips. Those at the Fermi level are averaged over about 0.1 eV, so beside a steep edge they take in its tail.", "The rest of the states lies in shells that aren't named, such as most elements' outer s, or in no orbital, as between the atoms. Most metals' empty p shells aren't projected on, so their neighbours' counts and shares take in part of that weight.", "The d shell of Ce is wide enough to take in part of the neighbours' states, so its weight in the filled states and at the Fermi level can be too high.", "These states are calculated without spin–orbit coupling, which would split Ce 4f.", "The remaining notes are on the crystal's structure and ground state.", "r²SCAN leaves the 4f electron of trivalent Ce at the Fermi level, which can make an insulator a metal. A partly filled 4f shell has several states in r²SCAN, and a calculation can end in one that is up to 0.1 eV per atom above the lowest.", "r²SCAN can give a metal moments that are too large, or that the real one lacks, and can choose the wrong order."], "structure": {"cell": {"a": 5.343, "c": 25.198}, "sites": [["Ce", "3a", 0, 0, 0], ["Ce", "6c", 0, 0, 0.2505], ["Ce", "6c", 0, 0, 0.4162], ["Mn", "6c", 0, 0, 0.1156], ["B", "18g", 0.3331, 0, 0.5]], "relaxed_in": "r²SCAN", "starting_structure": "a calculated one, made by putting other elements into a structure from the Materials Project or the Crystallography Open Database and relaxing it with the learned potential PET-OMat"}, "values": {"filled_shells": {"Ce 5d": {"electrons_per_atom": 2.4, "centre_eV": -1.87, "lower_mark_eV": -5.9, "upper_mark_eV": -0.4}, "Ce 4f": {"electrons_per_atom": 1.1, "centre_eV": -0.54, "lower_mark_eV": -2.0, "upper_mark_eV": -0.1}, "Mn 3d": {"electrons_per_atom": 5.7, "centre_eV": -2.51, "lower_mark_eV": -5.0, "upper_mark_eV": -0.8}, "B 2p": {"electrons_per_atom": 2.4, "centre_eV": -4.43, "lower_mark_eV": -8.9, "upper_mark_eV": -1.6}}, "states_at_the_fermi_level_per_eV_per_atom": 0.82, "mean_states_per_eV_per_atom_in_ranges_from_the_fermi_level": {"−1.5 to 0 eV": 0.81, "−0.3 to 0 eV": 0.99, "0 to 0.3 eV": 0.8, "0 to 1.5 eV": 2.93}, "shares_at_the_fermi_level_percent": {"Ce 4f": 67, "Ce 5d": 14, "Mn 3d": 9, "B 2p": 4, "the rest": 7}, "states_at_the_fermi_level_per_eV_per_atom_of_its_element": {"Ce 5d": 0.3, "Ce 4f": 1.42, "Mn 3d": 0.45, "B 2p": 0.064}}, "ground_state": {"method": "r²SCAN", "program": "our DFT code", "energy_above_hull_meV_per_atom": 0, "magnetic_order": "antiferromagnetic"}, "notes_on_the_results": {"notes": ["Within 1.5 eV of the Fermi level the density of states, per eV and atom and averaged over about 0.1 eV, is highest (4.21) at +0.80 eV. Within 1.5 eV of the Fermi level it is lowest (0.55) at −0.80 eV."]}, "run_times": {"this_property": ["Our DFT code, r²SCAN single point with density of states (26 atoms, 8×8×8 k-mesh, 14×14×14 k-mesh for the density of states, spin-polarised): 28 min on 32 vCPUs (Intel Xeon)."]}}